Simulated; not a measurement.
{"fragment": "SiHCH2CHCH2", "formula": "SiC3H6", "face": "CoSi(100)", "about": "Part of a network of reactions for the thermal atomic layer deposition of CoSi on itself. The slab was cut from the crystal at rev-vdW-DF2's lattice (a = 4.419 Å), and is 7.5 Å thick, with its lowest 50% of atoms held and Co and Si outermost. In rev-vdW-DF2 it had the lowest surface energy, by only 1 to 3%, of 29 endings of 6 low-index faces that aren't polar, each in its smallest cell, at chemical potentials midway between those of the film's equilibria with its two neighbouring solids. In rev-vdW-DF2's tests of this slab with Cl, CO and an adatom, a finer k-mesh than the energies' moved an energy of adsorption by up to 0.008 eV (0.5%), a wider cell (where the site was the same) by 0.005 eV (0.3%), and more held layers by 0.01 eV (0.7%), where the percentages are of those energies' mean size. The clean slab has no moment in rev-vdW-DF2, but r²SCAN+rVV10 has a magnetic state that is 20 meV an atom lower, which isn't used.", "method": "Plane-wave PAW DFT. rev-vdW-DF2 made the structures and vibrations, from starts that learned potentials proposed, and r²SCAN+rVV10, optB88-vdW and RPBE are single points on those structures. optB88-vdW is close kin to rev-vdW-DF2, so their agreement shows little, and RPBE has no dispersion, so it binds large fragments too weakly. A star marks what is adsorbed. Each fragment is alone in its cell on a clean face, where a film that grows is crowded and rough. Energies are electronic, with no zero-point energy unless they say so. The slab is Co48Si48, with its lowest 48 atoms held, in a cell of 1.17 nm² by 25 Å, with a dipole correction. Its k-mesh is 2×2 shifted for structures and 3×3 for energies, which are extrapolated from a Gaussian smearing of 0.2 eV. Each energy had a search for lower electronic states. rev-vdW-DF2's also tested for a magnet, and the other methods have spin only where it found one. Free molecules and solids were relaxed in rev-vdW-DF2 too, in cells and meshes of their own, and each method has one cutoff for them and the slab. Atoms count as bonded within 1.22 times the sum of their covalent radii plus 0.1 Å, and hollows of different stacking aren't told apart. Wavenumbers are with the slab held still, so by the reduced mass the stretch of a bond to one of its atoms is too low, by up to about half where that atom is much the lighter.", "search": "The learned potential PET-MAD relaxed 112 starts, which were made by docking it at random sites. It then tried 64 changes to the lowest. Another learned potential relaxed 144 more starts. DFT relaxed 5 of the proposed structures.", "known_errors": ["Against 9 binding energies of H, O and small molecules on Ru, Rh and Ir, derived from measurements, the mean absolute error was 0.33 eV (29% of the mean size) in rev-vdW-DF2, 0.49 (43%) in r²SCAN+rVV10, 0.33 (29%) in optB88-vdW and 0.29 (25%) in RPBE. In rev-vdW-DF2, all of them were too strong. RPBE's error is mostly that of NH₃ and two alkanes, which it binds too weakly or not at all. In rev-vdW-DF2, 7 differences between them of over 0.2 eV (0.61 on average) were 25% off, and 100% had the right sign. So rev-vdW-DF2 missed our pass mark (0.2 eV and 25%, with differences under 50% off and 85% right in sign). Trends between faces are barely tested. No measured case had a halogen, a precursor or a large ligand, or was on Mo or a compound.", "A random 75 early fragments were searched again, about three times as hard and from another seed. In rev-vdW-DF2 that found a state over 0.1 eV lower (3% of a mean formation energy) in 6 of them, by at most 0.8 eV. The larger ones among them had had about 50 to 65 starts on PET-MAD, where later ones have 112."], "first_starts_that_became_something_else_on_PET-MAD": {"SiCH2CHCH2* + H*": 10, "cyclo[CH(CH2)CH2SiH]*": 7, "CH2CHCH2* + SiH*": 1}, "formation_energy_eV": {"reaction": "3 CH4(g) + SiH4(g) → SiHCH2CHCH2* + 5 H2(g)", "rev-vdW-DF2": 1.02, "r²SCAN+rVV10": 1.15, "optB88-vdW": 1.24, "RPBE": 2.46, "range": "1.44 eV, 98% of their mean size (0.22 eV without RPBE)", "signs": "agree"}, "in_rev-vdW-DF2": {"bonded": "C to 1 Co (×2); Si to 2 Co and 3 Si; H to 1 Co", "bonds_to_the_slab_Å": {"C1–Co(s)": [2.07], "C4–Co(s)": [2.12], "Si9–Co(s)": [2.27, 2.33], "Si9–Si(s)": [2.45, 2.73, 2.77], "H10–Co(s)": [1.63]}, "own_bonds_Å": {"C1–C4": 1.42, "C4–C6": 1.5, "C6–Si9": 1.92, "Si9–H10": 1.74}, "bader_charge_e": -0.05, "bader_charges_e": {"C1": -0.16, "C4": -0.12, "C6": -0.61, "Si9": 1.16}, "work_function_eV": {"clean": 4.79, "with_it": 4.31}, "d_band_centre_of_the_bonded_atoms_when_clean_eV": -1.15, "largest_move_of_a_slab_atom_Å": 0.23, "wavenumbers_cm-1": "105 122 137 226 237 278 365 382 438 458 650 714 764 865 895 918 950 1025 1110 1167 1197 1342 1385 1435 1493 2928 2977 2992 2997 3076", "poses_and_their_eV_above_it_on_the_structures_mesh": [["C to 1 Co (×2); Si to 2 Co and 3 Si; H to 1 Co", 0.0], ["C to 1 Co (×2); Si to 2 Co and 2 Si", 0.16], ["C to 1 Co (×2); Si to 2 Co and 3 Si; H to 1 Co", 0.23], ["C to 1 Co (×2); Si to 2 Co and 2 Si; H to 1 Co", 0.29]], "structure_Å": "C1 0.00 0.00 2.10; H2 -0.30 -1.01 2.38; H3 1.03 0.26 2.37; C4 -0.99 1.02 2.13; H5 -2.02 0.68 2.34; C6 -0.70 2.43 2.56; H7 0.39 2.59 2.69; H8 -1.19 2.66 3.52; Si9 -1.25 3.69 1.22; H10 -2.89 4.10 1.62; Co(s) -0.36 0.59 0.15; Co(s) -0.89 3.05 -0.93; Si(s) -1.93 5.44 -0.77; Si(s) -2.49 1.58 -0.09; Si(s) 0.65 4.79 0.14; Co(s) -3.27 3.77 0.08"}, "run_times": ["a search for a fragment's poses with the learned potential PET-MAD (106 atoms): 638 s on 16 vCPUs (AMD EPYC).", "relaxations with a learned potential, and not DFT (106 atoms): 29 s on one shared H100.", "rev-vdW-DF2 relaxation of a slab, 6 runs (96 to 106 atoms): 26 to 302 s each on 16 vCPUs (AMD EPYC).", "rev-vdW-DF2 single point on a slab, with a search for lower electronic states, 3 runs (96 to 106 atoms): 18 to 660 s each on 16 vCPUs (AMD EPYC).", "r²SCAN+rVV10 single point on a slab, with a search for lower electronic states, 2 runs (96 to 106 atoms): 173 to 214 s each on 16 vCPUs (AMD EPYC).", "optB88-vdW single point on a slab, with a search for lower electronic states, 2 runs (96 to 106 atoms): 42 to 75 s each on 16 vCPUs (AMD EPYC).", "RPBE single point on a slab, with a search for lower electronic states, 2 runs (96 to 106 atoms): 36 to 63 s each on 16 vCPUs (AMD EPYC).", "rev-vdW-DF2 force constants of an adsorbate by finite differences in the DFT code, 2 runs (106 atoms): 718 to 736 s each on 16 vCPUs (AMD EPYC)."]}